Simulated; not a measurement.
{"formula": "TlCu2PdCl8", "space_group": "P-1", "property": "magnetic ground state among collinear orders", "method": {"name": "r²SCAN+rVV10", "program": "dft", "known_error": "On insulators without a U in our tests, it told rightly whether a magnet has a net moment or is an antiferromagnet in 124 of 135, missed measured ordered moments by 0.4 μB on average, and gave an order to 9 of 22 that really have none. Its competing phases and elements may have used any of our builds. Put on one zero, their energies agreed within 0.13 meV per atom in nine of ten, but about one magnetic run in fifty ended in another state."}, "notes": ["The moments are spins alone, and a site's is that within a sphere whose radius is about 0.4 of its atom's shortest bond.", "A label such as Cl3 counts that element's sites, in the structure's order.", "The values with spin–orbit coupling rest on a further run, with no atom moved and the spins started along c. All the others leave it out.", "r²SCAN binds monovalent Cu in halides too weakly against divalent Cu and the metal, by 0.3 to 0.5 eV for each Cu atom in our tests against measurement. So it makes the real CuCl, CuBr and CuI unstable, and halides with less Cu too stable."], "caution": "Some of these results are doubtful; see the notes after them.", "structure": {"cell": {"a": 5.883, "b": 6.668, "c": 7.374, "alpha": 94.93, "beta": 97.44, "gamma": 91.11}, "sites": [["Tl", "1a", 0, 0, 0], ["Cu", "2i", 0.4704, 0.4187, 0.3016], ["Pd", "1b", 0, 0, 0.5], ["Cl", "2i", 0.2279, 0.8623, 0.2892], ["Cl", "2i", 0.2379, 0.8628, 0.7337], ["Cl", "2i", 0.2711, 0.3719, 0.5387], ["Cl", "2i", 0.2662, 0.3309, 0.0332]], "relaxed_in": "r²SCAN+rVV10", "starting_structure": "a calculated one from the Alexandria database"}, "values": {"magnetic_order": "antiferromagnetic", "kind_of_order_is_decided_in_this_method": true, "net_moment_μB_per_formula_unit": 0.0, "site_moments_μB": {"Cu": [0.28, -0.28], "Cl3": [0.09, -0.09]}, "with_spin_orbit": {"sizes_of_spin_moments_μB": {"Cu": 0.28}}, "without_it_on_the_same_k_points": {"sizes_of_spin_moments_μB": {"Cu": 0.28}}, "list_of_orders": [{"order": "the ground state's order (spins opposed in none of the Cu–Cu pairs at 3.01 Å, none at 4.72 Å, none at 5.88 Å, all at 6.52 Å and none at 6.56 Å)", "energy_meV_per_magnetic_atom": -6.3}, {"order": "spins opposed in none of the Cu–Cu pairs at 3.01 Å, none at 4.72 Å, all at 5.88 Å, none at 6.52 Å and all at 6.56 Å", "energy_meV_per_magnetic_atom": -5.9}, {"order": "spins opposed in none of the Cu–Cu pairs at 3.01 Å, all at 4.72 Å, none at 5.88 Å, all at 6.52 Å and none at 6.56 Å", "energy_meV_per_magnetic_atom": -5.2}, {"order": "spins opposed in none of the Cu–Cu pairs at 3.01 Å, all at 4.72 Å, all at 5.88 Å, none at 6.52 Å and all at 6.56 Å", "energy_meV_per_magnetic_atom": -4.8}, {"order": "parallel spins", "energy_meV_per_magnetic_atom": 0}, {"order": "spins opposed in all of the Cu–Cu pairs at 3.01 Å, none at 4.72 Å, all at 5.88 Å, all at 6.52 Å and none at 6.56 Å (0.2 μB on Cu)", "energy_meV_per_magnetic_atom": 38}]}, "ground_state": {"method": "r²SCAN+rVV10", "program": "dft", "energy_above_hull_meV_per_atom": 96}, "notes_on_the_results": {"notes": ["By their coarse meshes of k-points, the list's energies can be several meV off.", "Spins are parallel out to 5.88 Å, and opposed in all of the Cu–Cu pairs at 6.52 Å and in none at 6.56 Å. The spins form alternating (2 −1 0) layers, 2.7 Å apart.", "This is the lowest state found from 22 collinear starts. The list's distances and energies, per Cu, are from rougher runs with fewer k-points, on the structure relaxed from parallel spins. With the full k-points, and relaxed only where that promised a gain, this state lies 6.2 meV per Cu below parallel spins. Relaxing this order promised next to no gain, so its structure is the one to which the parallel start relaxed. The list leaves out further states, from −0.2 up. In the list, the state at +38 is a metal.", "In r²SCAN+rVV10, a gap as narrow as this crystal's is often half the real one, or less."]}}